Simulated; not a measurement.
{"formula": "Hf2CrAl3", "space_group": "P6_3/mmc", "property": "plasma frequency and Fermi velocity", "method": {"name": "r²SCAN", "program": "The DFT code and BoltzTraP2 26.3.1", "known_error": "In our tests on 28 metals, its plasma frequencies missed the measured ones by 13% in the median and were mostly too high, most of all in the magnets Fe and FeSn, at 1.7 and 2.6 times the measured."}, "notes": ["BoltzTraP2 interpolated the bands from 216 irreducible k-points. The sums over the Fermi surface are at 300 K, without spin–orbit coupling. The plasma frequency is Drude's, unscreened. All electrons are taken to have one mean free path λ, which isn't calculated. Correlations that make electrons heavier are left out.", "These are the figures of the magnetic order that is given, and can change much with that order.", "The remaining notes are on the crystal's structure and ground state.", "r²SCAN can give a metal moments that are too large, or that the real one lacks, and can choose the wrong order."], "structure": {"cell": {"a": 5.285, "c": 8.513}, "sites": [["Hf", "4f", "1/3", "2/3", 0.0553], ["Cr", "2a", 0, 0, 0], ["Al", "6h", 0.8305, 0.661, 0.25]], "relaxed_in": "r²SCAN", "starting_structure": "a calculated one from the Alexandria database"}, "values": {"plasma_frequency_eV": 2.98, "rms_fermi_velocity_1e5_m_per_s": 3.8, "resistivity_times_mean_free_path_1e-16_ohm_m2": 22.7, "lowest_plasma_frequency_eV": 2.66, "highest_plasma_frequency_eV": 3.53, "resistivity_times_mean_free_path_along_best_axis_1e-16_ohm_m2": 17.5, "resistivity_times_mean_free_path_along_worst_axis_1e-16_ohm_m2": 26.7, "spin_polarisation_of_current_percent": 8}, "ground_state": {"method": "r²SCAN", "program": "dft", "energy_above_hull_meV_per_atom": 0, "magnetic_order": "ferromagnetic"}, "notes_on_the_results": {"notes": ["The plasma frequency is 2.66 eV in the ab plane and 3.53 along c, with a root mean square of 2.98.", "The resistivity times λ is 26.7 × 10⁻¹⁶ Ω m² in the ab plane and 17.5 along c, with a harmonic mean of 22.7.", "The mean plasma frequency is 2.19 eV for the majority spin and 2.02 eV for the minority spin, which add in squares. In these sums the two spins have 0.19 and 0.22 states per eV and atom, with root-mean-square velocities of 4.12 and 3.50 × 10⁵ m/s. With one relaxation time, the current's spin polarisation is 8%, in favour of the majority spin."]}, "run_times": {"this_property": ["r²SCAN single point with band energies, 5 runs (12 atoms, 864 k-points, spin-polarised): from 18 s (bands at 100 k-points) to 39 s (bands at 320 k-points) on 16 vCPUs (AMD EPYC), summing to 2.1 min.", "BoltzTraP2, band interpolation and Boltzmann transport, 3 runs (12 atoms): from 4 s (14 bands, 48 irreducible k-points) to 5 s (12 bands, 216 irreducible k-points) on 4 vCPUs (AMD EPYC), summing to 13 s.", "Together these used 35 vCPU-minutes."]}}